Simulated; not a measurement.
{"formula": "BaHf(PO4)2", "space_group": "P-3", "property": "relaxed structure and formation energy", "method": {"name": "r²SCAN", "program": "dft", "known_error": "On oxides and halides in our tests, it missed measured formation enthalpies by 0.07 eV per atom and volumes by 1% on average. Its competing phases and elements may have used any of our builds. Put on one zero, their energies agreed within 0.13 meV per atom in nine of ten, but about one magnetic run in fifty ended in another state."}, "notes": ["The values with spin–orbit coupling rest on a further run, with no atom moved. All the others leave it out.", "The hull is built from a list of measured and predicted phases of these elements, in the same method. Most of those were relaxed by a learned potential and then loosely by DFT, which in a few left the potential's cell as it was.", "In our tests the cohesive energies of 22 transition metals missed by 0.4 eV per atom on average, and a compound carries its elements' errors in proportion.", "A label such as O1 counts that element's sites, in the structure's order.", "The formation energy is relative to bcc Ba, hcp Hf, black P (measured enthalpies usually start from red P or else from white P, which lies higher) and O₂ molecules.", "The gap in r²SCAN is typically 20 to 30% too narrow, by our tests."], "structure": {"cell": {"a": 5.118, "c": 7.669}, "sites": [["Ba", "1a", 0, 0, 0], ["Hf", "1b", 0, 0, 0.5], ["P", "2d", "1/3", "2/3", 0.263], ["O", "2d", "1/3", "2/3", 0.0664], ["O", "6g", 0.0997, 0.3523, 0.3333]], "relaxed_in": "r²SCAN", "before_relaxation": {"source": "a calculated one from the Alexandria database", "space_group": "P-3", "cell": {"a": 5.243, "c": 7.72}, "sites": [["Ba", "1a", 0, 0, 0], ["Hf", "1b", 0, 0, 0.5], ["P", "2d", "1/3", "2/3", 0.2633], ["O", "2d", "1/3", "2/3", 0.0664], ["O", "6g", 0.128, 0.3506, 0.334]]}}, "values": {"formation_energy_eV_per_atom": -3.1, "energy_above_hull_meV_per_atom": 0, "cohesive_energy_eV_per_atom": 6.26, "band_gap_eV": 5.76, "gap_is_direct": false, "least_direct_gap_eV": 5.81, "density_g_per_cm3": 4.83, "volume_Å3_per_atom": 14.5, "magnetic_order": "none", "formation_energy_with_spin_orbit_eV_per_atom": -3.099, "band_gap_with_spin_orbit_eV": 5.69, "least_direct_gap_with_spin_orbit_eV": 5.72, "dimensions_of_bonding": 3, "is_polar": false, "nearest_neighbours_Å": {"P–O": 1.51, "Hf–O": 2.06, "Ba–O": 3.0}, "neighbours": {"Ba": "12 O (6 at 3.00 and 6 at 3.02 Å) [distorted BaO₁₂ cuboctahedron]", "Hf": "6 O at 2.06 Å [HfO₆ octahedron, angles 85 to 95°]", "P": "4 O (1 at 1.51 and 3 at 1.54 Å)", "O1": "1 P at 1.51 Å and 3 Ba at 3.00 Å", "O2": "1 P at 1.54 Å, 1 Hf at 2.06 Å (P–O–Hf 149°) and 1 Ba at 3.02 Å"}, "shortest_distances_of_other_pairs_Å": {"Ba–Hf": 3.83}, "lowest_mixture_of_other_formulas": [{"formula": "BaHf4(PO4)6", "space_group": "R-3", "share_of_atoms": 0.729, "formation_energy_eV_per_atom": -3.065, "structure_is_by_analogy": true}, {"formula": "Ba3(PO4)2", "space_group": "R-3m", "share_of_atoms": 0.271, "formation_energy_eV_per_atom": -3.151, "structure_is_from": "the Materials Project"}], "energy_above_that_mixture_meV_per_atom": -12}, "notes_on_the_results": {"notes": ["DFT reaches this structure both by itself and after a learned potential has taken the relaxation's first steps. No distortion of lower symmetry was looked for, except any that an order of spins or orbitals brings, so the crystal may be unstable against one.", "Through its 12 O, Ba shares faces with 2 Hf, and edges with 6 Ba and 6 P. Through its 6 O, Hf shares faces with 2 Ba, and corners with 6 P. Through its 4 O, P shares edges with 3 Ba, and corners with 3 Hf.", "Another structure of this formula, one from the Materials Project in space group C2/m, lies 3 meV per atom below the crystal, which counts as a tie, and its volume is about 3% larger.", "No moments survive from a start with parallel spins.", "The band gap is indirect, from A to Γ. The least direct gap lies at Γ."]}, "run_times": {"relaxation_and_ground_state": ["The learned potential PET-MAD, first guess at the structure, which DFT may not use (12 atoms): 15 s on 4 vCPUs (AMD EPYC).", "r²SCAN single point, 4 runs (12 atoms): from 6 s (36 k-points) to 14 s (288 k-points) on 4 vCPUs (AMD EPYC), summing to 39 s.", "r²SCAN relaxation, 2 runs (12 atoms): 14 s (75 k-points, 6 steps) and 14 s (36 k-points, 7 steps) on 4 vCPUs (AMD EPYC).", "r²SCAN single point with band energies, 2 runs (12 atoms, 75 k-points): 5 s (bands at 8 k-points) and 16 s (bands at 68 k-points) on 4 vCPUs (AMD EPYC).", "r²SCAN+SOC single point with band energies (12 atoms, 36 k-points, bands at 9 k-points): 7 s on 16 vCPUs (AMD EPYC).", "Together these used 8.7 vCPU-minutes."]}}